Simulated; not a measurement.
{"formula": "AuSe", "space_group": "C2/c", "property": "electric field gradients and quadrupole couplings", "method": {"name": "r²SCAN", "program": "dft", "known_error": "These runs use's own PAW data, which differ from the ground state's."}, "notes": ["The gradients are for atoms at rest. Vzz is the tensor's principal value of largest size. A coupling is the size of eQVzz/h, for the isotope's tabulated quadrupole moment Q (Stone, IAEA, INDC(NDS)-0833, 2021).", "Spin–orbit coupling is left out, which can move the gradients at and beside Au. In our tests it moved some heavy elements' by next to nothing, and Bi's in Bi₂Se₃ by over half."], "caution": "Some of these results are doubtful; see the notes after them.", "values": {"sites": {"Au": {"Vzz_1e21_V_per_m2": -29.1, "asymmetry": 0.82, "Vzz_axis": "towards a neighbouring Se", "isotope": "197Au", "quadrupole_coupling_size_MHz": 385, "highest_NQR_line_MHz": 213}, "Se": {"Vzz_1e21_V_per_m2": 13.1, "asymmetry": 0.15}}}, "structure": {"cell": {"a": 6.171, "b": 4.764, "c": 6.597, "beta": 109.6}, "sites": [["Au", "4c", 0.25, 0.25, 0], ["Se", "4e", 0, 0.1017, 0.25]], "relaxed_in": "r²SCAN", "starting_structure": "a calculated one from the Alexandria database"}, "ground_state": {"method": "r²SCAN", "program": "dft", "energy_above_hull_meV_per_atom": 33, "magnetic_order": "none"}, "notes_on_the_results": {"notes": ["By Löwdin's projections in the DFT code, Au's d orbitals hold 9.59 electrons, and dxy + dx²−y² − (dxz + dyz)/2 − dz² is +0.18, with z along the axis of Vzz. These counts move charge from anions to cations, so they compare only between sites with like neighbours, and to about 0.03 electron. A positive imbalance makes Vzz more positive, but uneven p orbitals, which aren't counted, often outweigh it.", "The gradient at Au is less sure than the known error says. Those of linear gold(I) were 11 to 38% too small, and those of square-planar gold(III) up to 1.9 mm/s off, most of all where the measured one is near zero.", "At Se, a coarser mesh of k-points may change the gradient by up to a quarter, or by 0.04 × 10²¹ V/m² where it is small.", "Where the asymmetry is near 1, Vzz's sign and axis say little.", "The remaining notes are on the crystal's structure and ground state.", "The crystal lies 33 meV per atom above another structure of this formula, a measured one (COD 1510294) in space group C2/m."]}, "run_times": {"this_property": ["r²SCAN single point with electric field gradients (4 atoms, 11,232 k-points): 68 s on 16 vCPUs (Intel Xeon).", "r²SCAN single point with electric field gradients on a coarser k-mesh as a check (4 atoms, 4,536 k-points): 3.4 min on 4 vCPUs (Intel Xeon).", "r²SCAN single point (4 atoms, 2,400 k-points): 27 s on 16 vCPUs (AMD EPYC).", "Together these used 39 vCPU-minutes."]}}